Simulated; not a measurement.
{"formula": "EuZn2As2", "space_group": "P-3m1", "property": "plasma frequency and Fermi velocity", "method": {"name": "r²SCAN", "program": "The DFT code and BoltzTraP2 26.3.1", "known_error": "In our tests on 28 metals, its plasma frequencies missed the measured ones by 13% in the median and were mostly too high, most of all in the magnets Fe and FeSn, at 1.7 and 2.6 times the measured."}, "notes": ["BoltzTraP2 interpolated the bands from 1680 irreducible k-points. The sums over the Fermi surface are at 300 K, without spin–orbit coupling. The plasma frequency is Drude's, unscreened. All electrons are taken to have one mean free path λ, which isn't calculated. Correlations that make electrons heavier are left out.", "r²SCAN puts europium's filled 4f states too high, so the real crystal may be a semiconductor, with no Fermi surface.", "These are the figures of the magnetic order that is given, and can change much with that order.", "The remaining notes are on the crystal's structure and ground state.", "r²SCAN can make the volume of a compound of divalent Eu 5% too small.", "r²SCAN can choose the wrong magnetic order in a metal."], "caution": "Some of these results are doubtful; see the notes after them.", "structure": {"cell": {"a": 4.205, "c": 7.07}, "sites": [["Eu", "1a", 0, 0, 0], ["Zn", "2d", "1/3", "2/3", 0.3673], ["As", "2d", "1/3", "2/3", 0.7334]], "relaxed_in": "r²SCAN", "starting_structure": "a calculated one from the Materials Project"}, "values": {"plasma_frequency_eV": 1.05, "rms_fermi_velocity_1e5_m_per_s": 3.27, "resistivity_times_mean_free_path_1e-16_ohm_m2": 165, "lowest_plasma_frequency_eV": 0.52, "highest_plasma_frequency_eV": 1.23, "resistivity_times_mean_free_path_along_best_axis_1e-16_ohm_m2": 126, "resistivity_times_mean_free_path_along_worst_axis_1e-16_ohm_m2": 433, "spin_polarisation_of_current_percent": 70}, "measured": ["The measured band gap is about 1.12 eV, a direct gap, at 300 K, by infrared reflectivity and transmission, on a single crystal, taken here to be of the form with space group P-3m1 (Liao et al., arXiv:2412.12728, 2024).", "A measured gap includes the effects of vibrations and of spin–orbit coupling, which usually narrow it, and an optical one is lower again by the exciton's binding. Where the gap is indirect, a value that isn't said to be direct or indirect may be the lowest direct gap."], "ground_state": {"method": "r²SCAN", "program": "dft", "energy_above_hull_meV_per_atom": 0, "magnetic_order": "ferromagnetic", "kind_of_order_is_decided_in_this_method": false}, "notes_on_the_results": {"notes": ["A gap has been measured in this crystal, though the bands that are used here have none. So it may really be no metal, and the results hold only for the calculated state.", "The plasma frequency is 1.23 eV in the ab plane and 0.52 along c, with a root mean square of 1.05.", "The resistivity times λ is 126 × 10⁻¹⁶ Ω m² in the ab plane and 433 along c, with a harmonic mean of 165.", "The mean plasma frequency is 0.96 eV for the majority spin and 0.41 eV for the minority spin, which add in squares. In these sums the two spins have 0.08 and 0.01 states per eV and atom, with root-mean-square velocities of 3.15 and 4.47 × 10⁵ m/s. With one relaxation time, the current's spin polarisation is 70%, in favour of the majority spin.", "In this method it has few carriers, whose number rests on a slight overlap of the bands, so these figures are only rough.", "The remaining notes are on the crystal's structure and ground state.", "Learned potentials relaxed some other structures of this formula and put them higher, and DFT didn't calculate them, so one may still be lower.", "The magnetic order is undecided, since the lowest states are too close to rank with confidence.", "r²SCAN puts europium's filled 4f states too high, which often closes a gap, and then makes its magnetic order unreliable. In that functional the crystal's electrons nearly fill whole bands, so the real one may well be a semiconductor."]}, "run_times": {"this_property": ["r²SCAN single point with band energies, 8 runs (5 atoms, 1,176 k-points, spin-polarised): from 10 s (bands at 231 k-points) to 24 s (bands at 840 k-points) on 16 vCPUs (AMD EPYC), summing to 2.1 min.", "BoltzTraP2, band interpolation and Boltzmann transport, 4 runs (5 atoms, 10 bands): from 12 s (94 irreducible k-points) to 29 s (1,680 irreducible k-points) on 4 vCPUs (Intel Xeon), summing to 70 s.", "Together these used 38 vCPU-minutes."]}}